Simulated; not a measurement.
{"material": "amorphous SiO₂/largely crystalline HfO₂ with an oxide layer of 75% Tb and 25% Ca", "family": "dipole layers between amorphous silica and largely crystalline hafnia", "design": {"dopant": "Tb", "codopant": "Ca", "share": 25}, "added_cations_1e14_per_cm2": {"Ca": 1.81, "Tb": 5.44}, "method": "Learned potentials made this structure. NEP89 quenched the two films, and PET-MAD relaxed them, and then, with every mass set to 25 u, melted the middle of the stack at 5000 K, held it at 3200 K for 4.5 ps, cooled it to 1400 K in 9 ps and then to 100 K, and relaxed it. r²SCAN in our DFT code at 500 eV (PAW, Γ point, dipole correction) then relaxed it for up to 12 steps, towards 0.12 eV/Å. Atoms tagged 0 stayed where the potentials put them, and those tagged 2 moved as one body. The undoped stacks' and crystalline oxides' values were calculated beforehand in our DFT code, with the same PAW files. A threshold shift is the vacuum step of a blank, which is the same stack with a layer of HfO₂, less this stack's. The learned potential is poor for open 4f shells, so it melted Y in place of Tb, and only the DFT relaxation tells the two apart. There Tb is trivalent, with its 4f electrons held in the core, so their levels are left out of the gap.", "check_against_measurements": "This method missed its check: for six elements, differences between mean shifts were 0.32 V off, where 0.25 was allowed and predicting no change gives 0.44. That supports a large change's direction, and not its size. The other quantities are unchecked. No measured shift was compared for Ca. No measured shift was compared for Tb.", "limits": "There is no silicon channel, gate metal or fixed charge, and the layer was put at the interface by hand. The potentials have no explicit long-range electrostatics. PET-MAD's energies favour large dipoles more than r²SCAN's do, so it probably exaggerates differences between layers. The slab's free faces can set its gap. The melt's height is fixed by an assumed volume for each oxide, which the added thickness mostly repeats.", "note": "This is one small glass. Its step scatters from glass to glass by 0.6 to 1.2 V, depending on the layer, so only the mean of many is a prediction. A state's shares are as our DFT code divides it among the atoms, and another division would give other shares.", "caution": "Some of these results are doubtful; see the notes after them.", "zero_of_the_shifts": "The blank only adds HfO₂ to HfO₂, which should shift nothing, yet its vacuum step lies 0.26 ± 0.05 V from that of the stack with no layer, for an unknown cause. So the zero of these shifts is unsure by about that much, and those from the blank were mostly more negative than the measured ones.", "threshold_shift_of_all_cells_V": {"mean": -0.544, "standard_error": 0.074, "cells": 127, "mean_from_the_stack_with_no_layer": -0.282}, "r2SCAN": {"vacuum_step_hafnia_less_silica_eV": -1.905, "slab_gap_eV": 3.614, "highest_filled_state_shares": {"O": 0.94, "Si": 0.04, "Hf": 0.0, "Tb": 0.0, "Ca": 0.02}, "lowest_empty_state_shares": {"O": 0.4, "Si": 0.0, "Hf": 0.6, "Tb": 0.0, "Ca": 0.0}, "threshold_shift_V": 0.539, "largest_force_left_eV_per_angstrom": 0.532, "dopants": {"Ca": {"effective_coordination_number": 3.7, "oxygen_bond_angstrom": 2.251, "share_of_its_oxygens_on_Si": 0.75, "share_of_its_oxygens_on_Hf": 0.25}, "Tb": {"effective_coordination_number": 5.7, "oxygen_bond_angstrom": 2.297, "share_of_its_oxygens_on_Si": 0.54, "share_of_its_oxygens_on_Hf": 0.64}}, "Si_O_Si_bridges": 39, "oxygens_on_one_Si": 18, "O_O_bonds": 0}, "structure_from_the_learned_potentials": {"cell_angstrom": [10.5, 10.5, 29.0], "elements": "O O O O O Si Si O Si Si Si Si O O O O O O Si O O O Si O Si Si O Si Si O O O O O O Si O O O O Si O O O O Si Si Si O O O Si Si Si O O O O O O O Si O O O Si O O Si Si O O Hf O O O Hf Hf O O O O Hf O O Hf O O Hf O Hf O O O Hf O O O O O Hf Hf O O O O O O O Hf O O O O O O O Hf Hf Hf Hf O O O O O Hf O O Hf Hf O O Hf Hf O O Hf Hf O Hf Hf O O Tb O Tb O O O O Tb O Ca O Tb Ca Tb Tb O O O O", "tags": "0001110111010010110000111011001110100011000101001010110000100111100011111221121121211121112222111222211222222112111211222111222222121121121112211111111111111111111", "positions_angstrom": [[0.65, 7.372, 8.665], [7.923, 1.244, 8.894], [8.606, 9.774, 5.881], [1.816, 0.333, 13.869], [3.217, 9.052, 9.496], [7.771, 6.843, 10.075], [7.054, 9.508, 6.323], [6.546, 6.99, 11.083], [7.952, 2.865, 9.266], [4.779, 0.022, 16.622], [3.577, 5.791, 7.256], [8.225, 8.692, 14.317], [9.646, 9.429, 8.188], [1.666, 3.479, 5.329], [8.877, 8.028, 10.17], [0.365, 2.667, 7.427], [1.807, 6.363, 13.192], [10.326, 4.792, 12.279], [6.63, 6.561, 7.059], [2.725, 1.775, 6.95], [2.504, 6.864, 6.657], [7.392, 6.573, 8.503], [2.935, 10.295, 12.821], [2.557, 0.304, 11.336], [8.273, 5.607, 14.319], [6.426, 0.661, 8.631], [5.552, 0.907, 10.008], [8.957, 4.475, 11.541], [10.016, 9.482, 6.62], [9.395, 3.806, 5.556], [8.841, 3.08, 10.656], [8.635, 5.518, 10.395], [3.17, 8.645, 12.779], [0.58, 0.2, 6.437], [6.454, 3.368, 9.652], [1.262, 1.297, 7.44], [8.175, 3.65, 7.869], [7.003, 2.709, 5.63], [3.893, 3.175, 9.95], [4.312, 5.592, 10.948], [0.353, 3.848, 6.28], [1.536, 0.612, 8.869], [5.041, 6.431, 7.347], [5.655, 2.726, 11.992], [3.737, 4.37, 6.51], [2.959, 7.368, 13.862], [5.783, 1.675, 5.939], [3.136, 2.977, 5.945], [7.918, 4.726, 12.836], [4.432, 2.27, 5.212], [9.571, 9.508, 14.957], [7.929, 3.869, 6.282], [3.282, 4.696, 10.099], [2.068, 10.028, 9.969], [6.676, 9.743, 7.896], [6.801, 7.912, 6.154], [5.627, 1.62, 7.573], [6.175, 0.134, 5.497], [6.077, 0.53, 15.853], [0.434, 5.36, 6.897], [0.163, 8.031, 6.204], [10.206, 8.497, 9.393], [0.674, 9.264, 10.419], [8.041, 1.672, 14.706], [4.371, 6.566, 13.916], [0.928, 6.899, 7.11], [2.892, 5.455, 8.687], [7.207, 5.324, 6.172], [5.308, 2.514, 10.433], [1.414, 4.904, 12.503], [1.956, 4.618, 11.011], [2.387, 8.065, 15.243], [8.336, 0.395, 16.059], [1.422, 10.5, 21.775], [10.166, 8.105, 23.785], [6.65, 6.426, 20.186], [4.823, 10.113, 19.797], [3.169, 1.416, 22.259], [1.246, 8.908, 17.772], [10.066, 1.245, 19.978], [6.67, 0.046, 23.73], [10.172, 1.178, 16.566], [10.167, 6.665, 22.262], [1.7, 3.347, 18.924], [1.614, 0.95, 18.182], [8.401, 5.364, 19.632], [4.917, 7.779, 21.972], [5.153, 3.196, 16.87], [1.609, 10.104, 19.657], [3.195, 5.618, 16.25], [4.918, 9.252, 23.36], [8.429, 5.251, 21.776], [3.168, 0.047, 23.732], [8.415, 7.777, 21.974], [4.967, 4.936, 15.796], [3.202, 0.977, 20.175], [6.754, 5.539, 14.956], [6.664, 8.105, 23.788], [4.918, 2.53, 21.968], [6.67, 5.295, 23.731], [4.918, 4.002, 23.359], [10.46, 2.221, 18.285], [4.751, 8.993, 17.148], [10.171, 5.296, 23.735], [3.168, 5.297, 23.733], [3.169, 8.107, 23.786], [8.429, 10.499, 21.776], [1.42, 5.249, 21.776], [10.17, 0.045, 23.733], [10.155, 7.849, 18.473], [9.822, 4.057, 19.011], [8.419, 2.528, 21.973], [3.141, 6.027, 19.901], [4.865, 0.842, 18.129], [9.462, 5.063, 15.179], [1.418, 7.778, 21.975], [8.536, 6.626, 18.102], [1.273, 5.157, 19.584], [3.167, 6.667, 22.261], [6.666, 6.666, 22.262], [1.419, 9.252, 23.361], [3.366, 0.659, 16.172], [8.082, 1.435, 18.029], [1.064, 6.297, 17.964], [4.923, 0.003, 21.775], [10.17, 2.855, 23.783], [8.419, 9.251, 23.361], [6.667, 2.856, 23.784], [1.421, 2.528, 21.971], [1.421, 4.001, 23.36], [8.357, 10.416, 19.589], [3.171, 2.856, 23.785], [6.62, 9.234, 19.447], [5.036, 5.252, 19.577], [6.668, 1.418, 22.26], [10.187, 6.462, 20.156], [8.504, 7.17, 13.832], [8.422, 4.001, 23.36], [3.164, 2.329, 17.894], [6.605, 1.233, 20.138], [6.288, 2.43, 18.41], [10.17, 1.414, 22.259], [4.92, 5.252, 21.774], [4.674, 3.783, 14.228], [5.62, 5.107, 12.627], [4.266, 0.572, 13.341], [3.057, 2.297, 14.423], [7.465, 9.657, 13.281], [1.793, 3.829, 13.624], [4.462, 3.359, 19.247], [3.252, 8.914, 19.571], [1.123, 10.083, 15.772], [2.172, 3.009, 16.346], [4.483, 7.879, 10.764], [10.227, 9.178, 19.971], [3.056, 7.418, 17.417], [1.105, 4.953, 15.618], [6.439, 1.045, 13.456], [6.791, 7.908, 17.604], [8.757, 9.32, 17.908], [6.924, 4.128, 19.112], [5.227, 6.222, 17.792], [7.373, 8.732, 15.722]]}, "structure_after_r2SCAN": {"cell_angstrom": [10.5, 10.5, 29.0], "elements": "O O O O O Si Si O Si Si Si Si O O O O O O Si O O O Si O Si Si O Si Si O O O O O O Si O O O O Si O O O O Si Si Si O O O Si Si Si O O O O O O O Si O O O Si O O Si Si O O Hf O O O Hf Hf O O O O Hf O O Hf O O Hf O Hf O O O Hf O O O O O Hf Hf O O O O O O O Hf O O O O O O O Hf Hf Hf Hf O O O O O Hf O O Hf Hf O O Hf Hf O O Hf Hf O Hf Hf O O Tb O Tb O O O O Tb O Ca O Tb Ca Tb Tb O O O O", "tags": "0001110111010010110000111011001110100011000101001010110000100111100011111221121121211121112222111222211222222112111211222111222222121121121112211111111111111111111", "positions_angstrom": [[0.65, 7.372, 8.665], [7.923, 1.244, 8.894], [8.606, 9.774, 5.881], [1.822, 0.041, 13.59], [3.135, 8.957, 9.181], [7.709, 6.833, 10.084], [7.054, 9.508, 6.323], [6.386, 6.966, 10.961], [7.902, 2.864, 9.24], [4.489, -0.342, 16.511], [3.577, 5.791, 7.256], [8.098, 8.442, 13.912], [9.646, 9.429, 8.188], [1.666, 3.479, 5.329], [8.871, 7.968, 10.169], [0.365, 2.667, 7.427], [1.778, 6.079, 12.971], [10.204, 4.623, 12.328], [6.63, 6.561, 7.059], [2.725, 1.775, 6.95], [2.504, 6.864, 6.657], [7.392, 6.573, 8.503], [2.998, 9.966, 12.655], [2.782, 0.068, 11.17], [8.053, 5.359, 14.352], [6.426, 0.661, 8.631], [5.563, 0.861, 10.017], [8.82, 4.38, 11.592], [10.016, 9.482, 6.62], [9.395, 3.806, 5.556], [8.728, 3.026, 10.658], [8.49, 5.484, 10.509], [3.157, 8.315, 12.576], [0.58, 0.2, 6.437], [6.375, 3.341, 9.571], [1.262, 1.297, 7.44], [8.175, 3.65, 7.869], [7.003, 2.709, 5.63], [3.783, 3.075, 9.757], [4.085, 5.41, 10.987], [0.353, 3.848, 6.28], [1.536, 0.612, 8.869], [5.041, 6.431, 7.347], [5.456, 2.664, 11.865], [3.737, 4.37, 6.51], [2.824, 7.117, 13.72], [5.783, 1.675, 5.939], [3.136, 2.977, 5.945], [7.752, 4.495, 12.87], [4.432, 2.27, 5.212], [9.353, 9.275, 14.638], [7.929, 3.869, 6.282], [3.129, 4.551, 10.026], [2.084, 9.928, 9.834], [6.676, 9.743, 7.896], [6.801, 7.912, 6.154], [5.627, 1.62, 7.573], [6.175, 0.134, 5.497], [5.971, 0.279, 16.371], [0.434, 5.36, 6.897], [0.163, 8.031, 6.204], [10.185, 8.477, 9.39], [0.695, 9.229, 10.394], [7.482, 1.195, 14.311], [4.229, 6.359, 14.023], [0.928, 6.899, 7.11], [2.892, 5.455, 8.687], [7.207, 5.324, 6.172], [5.194, 2.5, 10.306], [1.319, 4.639, 12.324], [1.705, 4.41, 10.765], [2.139, 7.828, 15.016], [8.025, 0.075, 15.768], [0.986, 9.943, 21.446], [9.731, 7.548, 23.457], [6.228, 5.866, 19.898], [4.406, 9.557, 19.487], [2.734, 0.86, 21.93], [0.803, 8.529, 17.439], [9.789, 0.689, 19.685], [6.235, -0.51, 23.401], [9.806, 0.977, 16.167], [9.732, 6.108, 21.933], [1.3, 2.961, 18.512], [1.224, 0.521, 17.777], [7.95, 4.897, 19.253], [4.482, 7.223, 21.643], [4.632, 2.764, 16.505], [1.147, 9.69, 19.302], [2.781, 5.188, 16.031], [4.483, 8.696, 23.032], [7.994, 4.694, 21.447], [2.733, -0.509, 23.403], [7.98, 7.22, 21.645], [4.62, 4.698, 15.657], [2.717, 0.452, 19.906], [6.543, 5.444, 15.013], [6.229, 7.549, 23.459], [4.483, 1.974, 21.64], [6.234, 4.739, 23.402], [4.483, 3.446, 23.03], [10.02, 1.789, 18.006], [4.428, 8.598, 16.859], [9.736, 4.74, 23.407], [2.733, 4.741, 23.404], [2.734, 7.55, 23.457], [7.994, 9.943, 21.447], [0.985, 4.693, 21.448], [9.735, -0.511, 23.404], [9.738, 7.4, 18.112], [9.438, 3.596, 18.796], [7.983, 1.972, 21.644], [2.731, 5.548, 19.608], [4.269, 0.423, 17.992], [9.166, 4.727, 15.245], [0.982, 7.221, 21.646], [8.088, 6.224, 17.782], [0.838, 4.723, 19.262], [2.732, 6.111, 21.932], [6.231, 6.11, 21.933], [0.983, 8.696, 23.032], [3.2, 0.279, 15.814], [7.899, 1.092, 17.856], [0.664, 5.896, 17.67], [4.488, -0.553, 21.446], [9.735, 2.299, 23.454], [7.984, 8.695, 23.032], [6.231, 2.3, 23.456], [0.986, 1.971, 21.643], [0.986, 3.445, 23.032], [7.945, 9.93, 19.246], [2.735, 2.299, 23.456], [6.223, 8.738, 19.047], [4.623, 4.782, 19.242], [6.232, 0.862, 21.931], [9.74, 5.994, 19.821], [8.406, 6.852, 13.75], [7.986, 3.445, 23.031], [2.773, 1.946, 17.561], [6.201, 0.717, 19.78], [5.893, 1.882, 18.01], [9.734, 0.858, 21.93], [4.484, 4.696, 21.446], [4.521, 3.686, 13.996], [5.499, 5.008, 12.582], [4.383, 0.152, 13.212], [3.133, 2.009, 14.181], [7.481, 9.192, 12.66], [1.76, 3.481, 13.319], [4.128, 2.882, 18.936], [2.797, 8.431, 19.218], [0.901, 9.932, 15.505], [1.863, 2.487, 15.914], [4.32, 7.594, 10.338], [9.757, 8.671, 19.632], [2.622, 7.062, 17.154], [0.809, 4.378, 15.331], [6.45, 0.59, 12.584], [6.46, 7.53, 17.007], [8.35, 8.92, 17.492], [6.538, 3.7, 18.487], [4.824, 5.881, 17.513], [7.037, 8.637, 15.167]]}, "notes_on_the_results": {"known_limit": "Where our DFT code holds a lanthanide's 4f shell in the core, it uses pslibrary's PAW files with an added f projector. That projector was set by agreement with VASP, so a repeat in VASP isn't wholly independent. "}, "run_times": ["melt and quench of 2 cells with the learned potential PET-MAD, 64 runs (163 atoms): 2,043 to 5,479 s each on 4 vCPUs (AMD EPYC, Intel Xeon).", "r²SCAN relaxation in our DFT code, 127 runs (163 atoms): 131 to 1,026 s each on 16 vCPUs (AMD EPYC, Intel Xeon).", "HSE06 single point in our DFT code, 4 runs (163 atoms): 568 to 912 s each on 16 vCPUs (AMD EPYC, Intel Xeon)."]}